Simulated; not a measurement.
{"formula": "Ba4GeBr4", "space_group": "C2/m", "property": "band gap", "method": {"name": "HSE06, without phonons or spin–orbit coupling, but for the values that name the coupling", "program": "dft", "known_error": "In our tests on 150 semiconductors to which it gave 1 to 4 eV, HSE06 missed the measured gap by 0.3 eV on average, and was up to about 1 eV too narrow in ionic ones."}, "notes": ["Coordinates of k are in the reciprocal axes of the conventional cell."], "caution": "The crystal's structure or ground state is in some doubt; see the notes after the results.", "structure": {"cell": {"a": 16.396, "b": 4.945, "c": 8.915, "beta": 108.81}, "sites": [["Ba", "4i", 0.1666, 0, 0.2965], ["Ba", "4i", 0.417, 0, 0.1543], ["Ge", "2a", 0, 0, 0], ["Br", "4i", 0.2363, 0, 0.8221], ["Br", "4i", 0.389, 0, 0.5212]], "relaxed_in": "r²SCAN+rVV10", "starting_structure": "a calculated one from the Alexandria database"}, "values": {"band_gap_eV": 1.0, "gap_type": "indirect", "valence_top_at": "Γ", "conduction_bottom_at": "zone-boundary point k = (1, 0, 0)", "least_direct_gap_eV": 1.07, "least_direct_gap_at": "zone-boundary point k = (1, 0, 0)", "band_gap_with_spin_orbit_eV": 1.0}, "ground_state": {"method": "r²SCAN+rVV10", "program": "dft", "energy_above_hull_meV_per_atom": 11, "band_gap_eV": 0.68, "magnetic_order": "none"}, "notes_on_the_results": {"notes": ["Spin–orbit coupling doesn't change the gap in r²SCAN on this structure, and so is taken not to change HSE06's.", "The remaining notes are on the crystal's structure and ground state.", "The crystal's relaxation moved far from the starting structure."]}, "run_times": {"this_property": ["HSE06 single point with band energies (9 atoms, 60 k-points, bands at 5 k-points): 35 s on 16 vCPUs (AMD EPYC).", "r²SCAN single point, 2 runs (9 atoms): 13 s (36 k-points) and 25 s (120 k-points) on 4 vCPUs (Intel Xeon).", "r²SCAN single point with band energies (9 atoms, 80 k-points, bands at 137 k-points): 13 s on 16 vCPUs (Intel Xeon).", "r²SCAN single point with band energies (9 atoms, 80 k-points, bands at 15 k-points): 16 s on 4 vCPUs (Intel Xeon).", "r²SCAN+SOC single point with band energies (9 atoms, 60 k-points, with a search for the band edges over many further k-points): 28 s on 16 vCPUs (Intel Xeon).", "Together these used 24 vCPU-minutes.", "Of these, the runs added for a study of the band edges with spin–orbit coupling (methods run: r²SCAN, r²SCAN+SOC) used 15 vCPU-minutes.", "A calculation may also rest on runs that weren't added for it."]}}